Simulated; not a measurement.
{"formula": "YHfAg4", "space_group": "P4/mmm", "property": "relaxed structure and formation energy", "method": {"name": "r²SCAN", "program": "dft", "known_error": "On alloys and other crystals with few anions or none in our tests, it missed measured formation enthalpies by 0.05 eV per atom and volumes by 1.5% on average. Its competing phases and elements may have used any of our builds. Put on one zero, their energies agreed within 0.13 meV per atom in nine of ten, but about one magnetic run in fifty ended in another state."}, "notes": ["A learned potential took the relaxation's first steps, and DFT finished it. No distortion of lower symmetry was looked for, except any that an order of spins or orbitals brings, so the crystal may be unstable against one.", "The values with spin–orbit coupling rest on a further run, with no atom moved and the spins started along c. All the others leave it out.", "The hull is built from a list of measured and predicted phases of these elements, in the same method. Most of those were relaxed by a learned potential and then loosely by DFT, which in a few left the potential's cell as it was.", "In our tests the cohesive energies of 22 transition metals missed by 0.4 eV per atom on average, and a compound carries its elements' errors in proportion.", "The states at the Fermi level are averaged over about 0.1 eV.", "A label such as Ag1 counts that element's sites, in the structure's order.", "The formation energy is relative to hcp Y (ferromagnetic in r²SCAN, unlike the real metal; the moments lower that metal by about 40 meV per Y atom), hcp Hf and fcc Ag.", "Our list of phases has no other structure of this formula, so none was compared."], "caution": "Some of these results are doubtful; see the notes after them.", "values": {"formation_energy_eV_per_atom": -0.145, "energy_above_hull_meV_per_atom": 66, "cohesive_energy_eV_per_atom": 3.81, "band_gap_eV": 0.0, "states_at_fermi_level_per_eV_per_atom": 0.3, "unenhanced_sommerfeld_coefficient_mJ_per_K2_per_mol_of_atoms": 0.71, "density_g_per_cm3": 9.81, "volume_Å3_per_atom": 19.72, "magnetic_order": "antiferromagnetic", "kind_of_order_is_decided_in_this_method": false, "net_moment_μB_per_formula_unit": 0.0, "formation_energy_with_spin_orbit_eV_per_atom": -0.147, "band_gap_with_spin_orbit_eV": 0.0, "states_at_fermi_level_with_spin_orbit_per_eV_per_atom": 0.31, "dimensions_of_bonding": 3, "is_polar": false, "nearest_neighbours_Å": {"Hf–Ag": 2.9, "Ag–Ag": 2.91, "Y–Ag": 3.04}, "neighbours": {"Y": "10 Ag (8 at 3.04 and 2 at 3.09 Å) and 4 Y at 3.60 Å", "Hf": "10 Ag (2 at 2.90 and 8 at 2.94 Å) and 4 Hf at 3.60 Å", "Ag1": "5 Ag (4 at 2.91 and 1 at 2.96 Å), 4 Hf at 2.94 Å and 1 Y at 3.09 Å", "Ag2": "1 Hf at 2.90 Å, 5 Ag (4 at 2.91 and 1 at 3.34 Å) and 4 Y at 3.04 Å"}, "lowest_mixture_of_other_formulas": [{"formula": "Y14Ag51", "space_group": "P-6", "share_of_atoms": 0.471, "formation_energy_eV_per_atom": -0.239, "structure_is_from": "the Materials Project"}, {"formula": "HfAg", "space_group": "P4/nmm", "share_of_atoms": 0.333, "formation_energy_eV_per_atom": -0.11, "structure_is_from": "the Materials Project"}, {"formula": "YAg2", "space_group": "I4/mmm", "share_of_atoms": 0.196, "formation_energy_eV_per_atom": -0.315, "structure_is_from": "the Materials Project"}], "energy_above_that_mixture_meV_per_atom": 66}, "structure": {"cell": {"a": 3.598, "c": 9.138}, "sites": [["Y", "1a", 0, 0, 0], ["Hf", "1d", 0.5, 0.5, 0.5], ["Ag", "2g", 0, 0, 0.3382], ["Ag", "2h", 0.5, 0.5, 0.1827]], "relaxed_in": "r²SCAN", "before_relaxation": {"source": "a calculated one from the Open Quantum Materials Database", "space_group": "P4/mmm", "cell": {"a": 3.62, "c": 9.127}, "sites": [["Y", "1a", 0, 0, 0], ["Hf", "1d", 0.5, 0.5, 0.5], ["Ag", "2g", 0, 0, 0.3397], ["Ag", "2h", 0.5, 0.5, 0.1804]]}}, "notes_on_the_results": {"notes": ["The magnetic order is undecided, since the lowest states are too close to rank with confidence. DFT often gives a metal weak moments that the real one lacks, so this one's may not be real."]}, "run_times": {"relaxation_and_ground_state": ["The learned potential PET-MAD, first guess at the structure, which DFT may not use (6 atoms): 13 s on 4 vCPUs (Intel Xeon).", "r²SCAN single point, 10 runs: from 8 s (6 atoms, 256 k-points, light settings) to 56 s (12 atoms, 128 k-points, spin-polarised, light settings) on 4 vCPUs (AMD EPYC), summing to 5.0 min.", "r²SCAN single point (12 atoms, 392 k-points, spin-polarised): 29 s on 16 vCPUs (AMD EPYC).", "r²SCAN relaxation (6 atoms, 300 k-points, spin-polarised, 5 steps): 10 s on 16 vCPUs (AMD EPYC).", "r²SCAN single point with band energies (12 atoms, 392 k-points, bands at 124 k-points, spin-polarised): 43 s on 16 vCPUs (AMD EPYC).", "r²SCAN single point with density of states (12 atoms, 98 k-points, 784-point k-mesh for the density of states, spin-polarised): 18 s on 16 vCPUs (AMD EPYC).", "r²SCAN+SOC single point with density of states (12 atoms, 98 k-points, 784-point k-mesh for the density of states): 52 s on 16 vCPUs (AMD EPYC).", "Together these used 62 vCPU-minutes."]}}